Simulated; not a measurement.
{"formula": "Sr4Nb2O9", "space_group": "P6_3/m", "property": "point defect", "of": {"defect": "Nb vacancy"}, "method": {"name": "r²SCAN supercell at one k-point, searched from several starting structures in PBEsol, corrected for its size, and set against HSE06's band edges", "program": "VASP 6.6.1, with our DFT code for the band edges and the permittivity, and pydefect 0.10.1 for the correction", "known_error": "This sort of defect wasn't checked systematically, but donors' levels deeper than 0.1 eV were 0.4 eV from measured ones on average, and anion vacancies' 0.6 eV; formation energies were 0.5 eV off for Schottky and Frenkel pairs, nearly all in halides, and a like calculation of neutral oxygen vacancies was 0.8 eV off."}, "notes": ["Charges from +3 to −5 were calculated, in a supercell of 90 atoms whose images lie 10.2 Å apart. There, at one mean-value k-point, away from Γ, VASP relaxed 85 defect structures with PBEsol, and then, with r²SCAN, the best at each charge that the defect held. A relaxation stops, often at its first step in the second functional, once it is predicted to gain under 4 meV more in the first or 8 meV in the second, and that gain is counted. One that runs out of steps may have up to 50 meV left. The size correction (after Kumagai and Oba) uses a static permittivity of 16.5 to 19.6 by axis.", "Only the nearest neighbours are listed, so longer bonds may be left out.", "The remaining notes are on the crystal's structure and ground state.", "In a wide-gap oxide of Ti, V, Nb, Ta, Mo or W, the gap in r²SCAN is typically 0 to 15% below the measured edge of absorption, by our tests."], "values": {"stable_charges": null, "transition_levels": null}, "structure": {"cell": {"a": 5.883, "c": 15.692}, "sites": [["Sr", "2a", 0, 0, 0.25], ["Sr", "2b", 0, 0, 0], ["Sr", "4f", "1/3", "2/3", 0.1389], ["Nb", "4f", "1/3", "2/3", 0.6542], ["O", "6h", 0.448, 0.0374, 0.25], ["O", "12i", 0.0826, 0.3501, 0.6032]], "relaxed_in": "r²SCAN", "starting_structure": "a calculated one from the Materials Project"}, "ground_state": {"method": "r²SCAN", "program": "our DFT code", "energy_above_hull_meV_per_atom": 0, "magnetic_order": "none"}, "notes_on_the_results": {"notes": ["The band edges are HSE06's, by our DFT code, 5.4 eV apart. Aligned by the mean electrostatic potential, HSE06's valence-band top lies 0.75 eV below r²SCAN's, and its conduction-band bottom 0.36 eV above r²SCAN's, whose gap is 4.30 eV with the supercell's settings. Unless it is said below, a deep level stays put while those edges move, so its depth changes by that edge's shift.", "The defect's levels aren't settled, since at a charge of +3, +1, −1 and −3 a run didn't finish or didn't settle, and at a charge of −4 the whole cell rearranged. Started from the same rearrangement, the perfect supercell gains nothing that matters in PBEsol, so the rearrangement is the defect's own, and reaches too far for this cell.", "The study goes on without counting those runs of the defect, so none of the numbers below is settled. As the Fermi level rises through the gap, the defect's charge goes from +3 to +2, then 0, then −1, then −3, then −4, then −5. (+3/+2) lies 0.27 eV above the valence-band top and 5.15 eV below the conduction-band bottom. (+2/0) lies 1.23 eV above the valence-band top and 4.19 eV below the conduction-band bottom. It takes more than one electron at once (negative U), and there the charge +1 lies 0.55 eV higher. (0/−1) lies 2.18 eV above the valence-band top and 3.24 eV below the conduction-band bottom. (−1/−3) lies 2.59 eV above the valence-band top and 2.83 eV below the conduction-band bottom. It takes more than one electron at once (negative U), and there the charge −2 lies 0.33 eV higher. (−3/−4) isn't settled: it comes out 3.34 eV above the valence-band top and 2.08 eV below the conduction-band bottom, but would move towards the trapped hole's level by as much as that one is too deep. The crossing (−3/−5) doesn't depend on that, and lies 3.45 eV above the valence-band top. (−4/−5) lies 3.56 eV above the valence-band top and 1.85 eV below the conduction-band bottom: its hole traps itself on a single O (one with 4 Sr neighbours). That comes from the closed shell's own orbital, counted from the band edge, which avoids the self-interaction that spreads such a carrier. This level moves with that edge, so HSE06's shift is no part of its depth.", "At a charge of −5, one Sr atom nearby moves 1.4 Å towards the site, and then has 6 O at 2.45 to 2.55 Å, while 3 other Sr atoms move 0.8 to 0.9 Å towards the site. At a charge of −3, one Sr atom nearby moves 1.4 Å towards the site, and then has 6 O at 2.42 to 2.80 Å, while one other Sr atom moves 1.0 Å towards the site, and two O have formed a bond of 1.51 Å. At a charge of −1, one O atom nearby moves 1.7 Å, and then has 2 O at 1.47 Å, while 2 other O atoms move 1.1 to 1.2 Å. At a charge of 0, with one unpaired electron and 96% of the atoms' spin on two O, one O atom nearby moves 1.6 Å, and then has 1 O at 1.36 Å, while 2 other O atoms move 1.1 to 1.2 Å, and 4 atoms have between them formed 2 O–O bonds of 1.36 to 1.52 Å. At a charge of +2, with one unpaired electron and 84% of the atoms' spin on three O, one O atom nearby moves 1.7 Å, and then has 2 O at 1.37 Å, while 3 other O atoms move 0.8 to 1.7 Å, and 5 atoms have between them formed 3 O–O bonds of 1.37 to 1.47 Å. At a charge of −4 the defect has the trapped hole. 80% of its orbital is on one O. The O's 4 bonds to Sr, of 2.29 to 2.46 Å, lengthen by between 0.13 and 0.27 Å.", "Formation energy, not settled: 3.08 eV with the Fermi level in mid-gap (1.12 eV at the valence-band top and −8.98 eV at the conduction-band bottom), under the conditions of growth that favour the defect most, with a chemical potential, counted from the element at 0 K, of −9.09 eV for Nb, in equilibrium with O₂ gas at 1000 K and 1 bar and solid Sr₆Nb₂O₁₁ from Alexandria. Under the conditions that favour it least, it costs 9.06 eV more. Where the energy is below zero, the defect would form until it had moved the Fermi level.", "At a charge of −2 the defect can capture a hole from the valence-band top, which frees 2.92 eV. Its luminescence isn't settled, since its levels aren't, so these numbers are only for information. The atoms then rearrange, by 15.5 amu^½ Å in mass-weighted distance, and give 2.13 eV to phonons, so the emission peaks at 0.79 eV. Of that relaxation, 0.34 eV is the correction for the cell's size, mostly for the ions' polarisation beyond it. The motion and its forces are only those within the cell. An atom moves by 1.5 Å or more, so that distance is too long if a like site lies nearer. By the forces that set off that motion, the phonons' mean energy is 20 meV, and so the Huang–Rhys factor is 107. That makes the band 0.48 eV wide at half its height in the cold, and 0.80 eV at 300 K. The two states' parabolas cross 0.07 eV up, which is the classical barrier to capture without light. Any error in HSE06's gap passes into these energies. This capture is at the level (−1/−2), 2.92 eV above the valence-band top and 2.49 eV below the conduction-band bottom. That isn't among the levels above, since the state at a charge of −2 misses being stable by 0.33 eV where it comes nearest. In that state, with one unpaired electron and 93% of the atoms' spin on three O, one O atom nearby moves 1.3 Å, and then has 1 O at 1.42 Å, while 4 other O atoms move 0.7 to 1.3 Å.", "At a charge of +3, +1, 0, −1, −2, −3 and −4 at least one starting structure didn't settle, or rearranged the whole cell, and is left out. It didn't settle on every site, so a lower one may have been missed. At a charge of −3 or above, the vacancy's holes can bond the anions around it in many ways. So further starting structures brought those anions together, or moved one towards the empty site. The most promising new structures, if any, were also relaxed in r²SCAN, and count where it finds them clearly lower. A still lower one isn't ruled out. That near the valence-band top, and at so high a charge, (+3/+2) may not lie in the gap at all, given the error of the correction for the cell's size. At a charge of −5 the correction for the cell's size is 3.4 eV. It takes the charge as a point, and hasn't been tested here at so high a charge, so what rests on that state is less sure than usual.", "These further numbers aren't settled. A state at a charge of −4 isn't counted, since the whole cell rearranged. If it is counted, then by r²SCAN's own states, at +3, +2, +1, 0, −1, −2, −3, −4 and −5, without the trapped one, the uncounted state at a charge of −4 misses being stable by 0.22 eV.", "The remaining notes are on the crystal's structure and ground state.", "The crystal's relaxation began in space group P-1 with 30 atoms in the primitive cell, and ended within 0.03 Å of the higher symmetry of space group P6_3/m."]}, "run_times": {"this_property": ["Our DFT code, r²SCAN single point, 2 runs (30 atoms): 15 s (24 k-points) and 16 s (112 k-points) on 16 vCPUs (AMD EPYC).", "Our DFT code, HSE06 single point with band energies (30 atoms, 16 k-points, bands at 1 k-point): 3.8 min on 16 vCPUs (AMD EPYC).", "Our DFT code, r²SCAN single point with band energies (30 atoms, 50 k-points, bands at 4 k-points): 13 s on 16 vCPUs (AMD EPYC).", "Our DFT code, r²SCAN DFPT Γ-point phonons, permittivity and Born charges with their ground state (30 atoms, 24 k-points, further k-points of its own for the field's response): 1.9 min on 16 vCPUs (AMD EPYC).", "pydefect, finite-size charge corrections, 89 runs: 2 to 5 s each on 4 vCPUs, summing to 3.8 min.", "Its runs, timed or not, include those on the perfect crystal, and any on an element, but not those behind its hull of competing phases."]}}